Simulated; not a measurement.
{"formula": "Zr2Pt2Ga", "space_group": "C2/c", "property": "optical response and colour of a metal", "method": {"name": "r²SCAN", "program": "dft", "known_error": "In our tests on 21 metals, its reflectance near 633 nm missed the measured one by 4 percentage points in the median, but by 19 to 28 in copper, TiN and AuAl₂, and in an earlier test by 38 in VN."}, "notes": ["The spectrum is that of independent particles, without local fields or spin–orbit coupling. The free electrons' damping isn't calculated, but taken as 0.1 eV. The transitions between bands are smeared by 0.1 eV, and their lifetimes, which would smooth peaks and dips, are left out.", "A reflectance is a flat surface's at normal incidence, and the colour is that of its mirror reflection in daylight. They and ε are means over polarisations. The film is free-standing and has that mean ε, and the sunlight is AM1.5G. The sphere is far smaller than the wavelength, and a value for a range is a mean over photon energy.", "The lowest plasmon is taken as the first energy at which ε₁ rises through zero with an ε₂ under 2, or under 5 if that zero is sharp. The strongest peak of energy loss can lie far higher. Over 8 eV ε₁ often grazes zero, so the plasmon can be many eV wide, and another zero could have counted. Its energy hasn't been tested against measurement."], "structure": {"cell": {"a": 9.385, "b": 5.665, "c": 7.104, "beta": 108.04}, "sites": [["Zr", "8f", 0.1609, 0.1182, 0.1503], ["Pt", "8f", 0.1228, 0.3783, 0.4793], ["Ga", "4e", 0, 0.7315, 0.25]], "relaxed_in": "r²SCAN", "starting_structure": "a calculated one from the Alexandria database"}, "values": {"unscreened_plasma_energy_of_free_electrons_eV": 2.68, "least_unscreened_plasma_energy_over_polarisations_eV": 2.41, "polarisation_of_plasmon_and_onset": "in the direction in which the crystal conducts best", "lowest_plasmon_eV": 14.58, "interband_onset_eV": null, "reflectance_percent": {"450 nm": 47, "550 nm": 50, "633 nm": 57, "650 nm": 58}, "permittivity_at_633_nm": {"ε1": -3.1, "ε2": 20}, "interband_ε2": {"0.5 eV": 62, "0.75 eV": 48, "1 eV": 44, "1.25 eV": 34, "1.5 eV": 30, "2 eV": 19, "3 eV": 13, "5 eV": 9.7}, "plasmonic_quality_−ε1/ε2_at_633_nm": 0.15, "colour_CIELAB": {"L*": 77, "a*": 3, "b*": 4, "C*": 5}, "sunlight_absorbed_by_an_opaque_piece_percent": 43, "daylight_through_a_10_nm_film_percent": 26, "width_of_hyperbolic_range_eV": 0.0, "absorption_of_a_small_sphere_in_water_um2_per_um3": {"400 to 700 nm": 15, "700 to 1350 nm": 4.4}, "mean_interband_ε2_from_800_to_2500_nm": 42}, "ground_state": {"method": "r²SCAN", "program": "dft", "energy_above_hull_meV_per_atom": 112, "magnetic_order": "none"}, "notes_on_the_results": {"notes": ["The free electrons' plasma energy is 2.68 eV (2.9 along b, 2.8 at 25° from c and 2.4 at 43° from a). The plasmon is given for light polarised in the direction in which the crystal conducts best. That polarisation's ε₁ first rises through zero at 0.70 eV, but with an ε₂ of 46 that is too damped to count as a plasmon. The lowest zero that is sharp, or has little loss, is the plasmon at 14.58 eV.", "For light polarised in the direction in which the crystal conducts best, the ε₂ of the transitions between bands is already over 1 at 0.3 eV, the lowest energy that is looked at, so no onset is given. A clear window, in which it stays under 1 just above the plasmon, is looked for only where the plasmon lies under 5 eV.", "At 633 nm, depending on the polarisation, the reflectance runs from 54 to 60%, a contrast of 6 points.", "The absorption of a small sphere of it in water has no strong, clear peak between 0.5 and 5 eV, but rises to 51 μm² per μm³ by 5 eV. The sphere's plasmon needs ε₁ near −3.5 and a small ε₂.", "From 3.56 eV to 5.41 eV, ε₁ is negative for one polarisation and positive for another, and that is the widest of several such stretches. But to count as hyperbolic it has to be larger in size than ε₂ in both, and no such range is 0.05 eV wide. Within that stretch it comes nearest at 4.01 eV, where ε is −2.1 + 14i along a and 1.9 + 12i along b."]}, "run_times": {"this_property": ["r²SCAN single point with independent-particle optics (10 atoms, 320 k-points, 80-point k-mesh for the optics, 168 bands, k·p interpolation between the k-points): 2.7 min on 4 vCPUs (Intel Xeon)."]}}